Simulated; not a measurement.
{"formula": "OsGe2", "space_group": "C2/m", "property": "relaxed structure and ground state", "method": {"name": "PBE", "program": "VASP 6.6.1", "in_general": "The crystal is relaxed with density functional theory in VASP, a plane-wave PAW code, using PBE, a GGA functional, with spin. DFT starts from a learned potential's guess (PET-MAD or PET-OMat) where that lies near the starting structure, and from the starting structure too where the guess goes far. A few collinear magnetic orders are tried wherever a moment survives, and the relaxation keeps the starting symmetry unless such an order lowers it. All this is at 0 K, for perfectly ordered crystals, without zero-point energy, spin–orbit coupling, a Hubbard U or long-range dispersion forces. VASP gives the energies, forces and stresses, and our own optimiser moves the atoms and the cell, with the stress corrected for the finite cutoff."}, "values": {"volume_Å3_per_atom": 16.1, "density_g_per_cm3": 11.53, "formation_energy_eV_per_atom": -0.066, "band_gap_eV": 0.0, "magnetic_order": "none"}, "structure": {"cell": {"a": 9.097, "b": 3.134, "c": 7.76, "beta": 119.16}, "sites": [["Os", "4i", 0.1539, 0, 0.2006], ["Ge", "4i", 0.1442, 0, 0.5327], ["Ge", "4i", 0.399, 0, 0.1112]], "relaxed_in": "PBE", "starting_structure": "a calculated one from the Materials Project", "before_relaxation": {"space_group": "C2/m", "cell": {"a": 9.001, "b": 3.114, "c": 7.716, "beta": 119.21}, "sites": [["Os", "4i", 0.1547, 0, 0.2014], ["Ge", "4i", 0.1439, 0, 0.532], ["Ge", "4i", 0.3987, 0, 0.1086]]}}, "notes_on_the_results": {"notes": ["Relaxed OsGe₂: space group C2/m, 6 atoms in the primitive cell, 16.10 Å³ per atom, 11.53 g/cm³", "Neighbours: Os has 8 Ge at 2.53 to 2.72 Å and 3 Os (1 at 3.01 and 2 at 3.13 Å). Ge1 has 3 Ge (1 at 2.42 and 2 at 2.71 Å) and 3 Os (2 at 2.53 and 1 at 2.62 Å). Ge2 has 5 Os (2 at 2.60, 1 at 2.64 and 2 at 2.72 Å) and 5 Ge (2 at 2.87, 1 at 3.07 and 2 at 3.13 Å).", "Formation energy: −0.066 eV per atom, from hcp Os (space group P6_3/mmc) and Ge (space group Fd-3m).", "Magnetism: no moments. No lower state came from starting with parallel spins.", "Band gap (PBE): none, as the valence and conduction bands overlap, by at least 0.15 eV. The density of states at the Fermi level, averaged over about 0.1 eV, is 0.14 per eV per atom."]}, "run_times": {"this_calculation": ["VASP, PBE single point, 4 runs (6 atoms): from 30 s (48 k-points, spin-polarised, light settings) to 59 s (525 k-points) on 16 vCPUs (AMD EPYC), summing to 2.8 min.", "The learned potential PET-OMat, finite-difference Hessian to precondition DFT's relaxation (6 atoms): 9 s on 4 vCPUs (AMD EPYC).", "VASP, PBE relaxation (6 atoms, 240 k-points, 3 steps): 81 s on 16 vCPUs (AMD EPYC).", "VASP, PBE single point with band energies (6 atoms, 525 k-points, bands at 1,507 k-points): 6.5 min on 16 vCPUs (AMD EPYC).", "Together these used 2.8 vCPU-hours."]}}